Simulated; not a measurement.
{"formula": "AlCr2VO6", "space_group": "R3", "property": "spontaneous polarisation and its reversal", "method": {"name": "r²SCAN+U (U = 1 eV on Cr and 1 eV on V), with a search for a non-polar structure from which the Berry phase could be followed, at 0 K", "program": "The DFT code, with our own scripts for that search", "known_error": "The error of these figures isn't known, since our tests against measurement counted no such run."}, "notes": ["Of three far references that were found, DFT was given only the two that a learned potential, PET-OMat, chose after relaxing each itself. No value here is the potential's.", "References were sought only in the crystal's primitive cell. An antipolar order that needs a larger cell wasn't tried, and could lie far lower, even below the crystal.", "The search can miss a real ferroelectric, as in our tests it did NaNO₂, which reverses by turning its groups.", "The remaining notes are on the crystal's structure and ground state.", "In our tests on oxides, the gap in r²SCAN with a U missed measured ones by 0.5 eV on average, and was about as often too wide as too narrow.", "r²SCAN+U can choose the wrong magnetic order, or give one to a crystal that really has none."], "caution": "Some of these results are doubtful; see the notes after them.", "values": {"spontaneous_polarisation_μC_per_cm2": null, "switching_barrier_upper_bound_meV_per_atom": null, "polar_well_depth_upper_bound_meV_per_atom": null, "ideal_switching_field_upper_bound_MV_per_cm": null}, "structure": {"cell": {"a": 4.936, "c": 13.55}, "sites": [["Al", "3a", 0, 0, 0], ["Cr", "3a", 0, 0, 0.1987], ["Cr", "3a", 0, 0, 0.6984], ["V", "3a", 0, 0, 0.4999], ["O", "9b", -0.0002, 0.7016, 0.0981], ["O", "9b", 0.0133, 0.3603, 0.2693]], "relaxed_in": "r²SCAN+U (U = 1 eV on Cr and 1 eV on V)", "starting_structure": "a calculated one from the Alexandria database"}, "ground_state": {"method": "r²SCAN+U", "program": "dft", "energy_above_hull_meV_per_atom": 17, "magnetic_order": "ferrimagnetic", "kind_of_order_is_decided_in_this_method": false}, "notes_on_the_results": {"notes": ["Those differ slightly, which adds to the error of any difference between the runs, and can by itself fail a check.", "This run failed a check, so its figures are only in these notes, as calculated, and aren't given as values. The non-polar structure that was found is so distant that, without a firm path to it, it says little of the polar well.", "No polarisation or barrier is given. The reference is a non-polar structure halfway to the reversed crystal, but its moments aren't the crystal's. Each atom is taken straight to a nearby place of its kind in the reversed copy, so routes on which a group turns far, and most on which layers slide, aren't tried.", "Relaxed with its symmetry held, the reference has space group C2/m, and came out 455 meV per atom above the crystal.", "With its own axes and origin, it has a = 7.619 Å, b = 5.683 Å, c = 5.203 Å and beta = 117.38°, with Al at 2a (0, 0, 0), Cr at 2b (0, 0.5, 0), Cr at 2c (0, 0, 0.5), V at 2d (0, 0.5, 0.5), O at 4i (0.2384, 0, 0.4071) and O at 8j (0.064, 0.2394, 0.8006).", "Another reference, in space group P-1, lies 475 meV per atom above the crystal. It gives no polarisation, since the electrons' state and its Berry phase couldn't be followed smoothly to it.", "The reference lies so high that it says little of how firmly the crystal is polar, and no depth is given for the polar well.", "The search found only far references, which take a large shear, or a shift of over 1.2 Å for some atom or 0.56 Å as a root mean square. A real crystal may well not switch by so long a route.", "With a U this crystal's electrons have several states, which weren't searched again in the reference. That could therefore lie lower, so its energy, the well's depth and the field aren't given as values. Where a reference slides back into the crystal, it is relaxed again from a symmetric filling of the orbitals, which can leave it tens of meV per atom too high.", "The remaining notes are on the crystal's structure and ground state.", "The magnetic order is undecided, since the lowest states are too close to rank with confidence.", "The gap depends on the order: in r²SCAN+U and on the same k-points, another state, with opposed spins and no net moment, has a gap that is 0.08 eV narrower."]}, "run_times": {"this_property": ["The learned potential PET-OMat, screening of polarisation-switching paths (10 atoms, 3 paths): 19 s on 4 vCPUs (AMD EPYC).", "r²SCAN+U relaxation, 5 runs (10 atoms, spin-polarised): from 14 s (180 k-points, 3 steps) to 29 s (5×5×5 k-mesh, 13 steps) on 16 vCPUs (AMD EPYC), summing to 1.9 min.", "r²SCAN+U single point (10 atoms, 400 k-points, spin-polarised): 11 s on 16 vCPUs (AMD EPYC).", "r²SCAN+U single point with band energies, 5 runs (10 atoms, spin-polarised): from 12 s (400 k-points, bands at 15 k-points) to 27 s (480 k-points, bands at 324 k-points) on 16 vCPUs (AMD EPYC), summing to 93 s.", "r²SCAN+U single point with Berry-phase polarisation, 15 runs (10 atoms, 7×7×7 k-mesh, spin-polarised): 47 s to 3.1 min each on 16 vCPUs, summing to 18 min.", "r²SCAN+U single point with Berry-phase polarisation, 3 runs (10 atoms, 7×7×7 k-mesh, spin-polarised): 20 to 24 s each on 16 vCPUs (AMD EPYC), summing to 67 s.", "r²SCAN+U single point with Berry-phase polarisation (10 atoms, 7×7×7 k-mesh, spin-polarised): 29 s on 4 vCPUs (Intel Xeon).", "Together these used 6.2 vCPU-hours."]}}